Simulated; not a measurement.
{"formula": "CuSbS2", "space_group": "C2/c", "property": "effective masses", "method": {"name": "r²SCAN without spin–orbit coupling or phonons, as the bare bands' conductivity masses, averaged over each edge's carriers at 300 K", "program": "The DFT code and BoltzTraP2 26.3.1", "known_error": "In our tests against HSE06 with spin–orbit coupling, r²SCAN's mean masses were 8% off for the electrons of 12 semiconductors and 13% off for the holes of nine, which were mostly too light."}, "notes": ["A carrier's mass is the harmonic mean over directions.", "The distance to the next band is the least at one k-point, among the states within 0.1 eV of the edge.", "Spin–orbit coupling on its heavy atoms can change the masses markedly.", "Coordinates of k are in the reciprocal axes of the conventional cell.", "The remaining notes are on the crystal's structure and ground state.", "r²SCAN puts Cu's and Ag's filled d levels too high, so such a compound's gap is typically 0.6 to 1.1 eV too narrow, and can close."], "caution": "Some of these results are doubtful; see the notes after them.", "structure": {"cell": {"a": 11.774, "b": 4.743, "c": 12.618, "beta": 101.89}, "sites": [["Cu", "4a", 0, 0, 0], ["Cu", "4e", 0, 0.483, 0.25], ["Sb", "8f", 0.2494, 0.4375, 0.12], ["S", "8f", 0.0966, 0.2658, 0.408], ["S", "8f", 0.1317, 0.2125, 0.6965]], "relaxed_in": "r²SCAN", "starting_structure": "a calculated one from the Alexandria database"}, "values": {"electron_mass_mₑ": 0.78, "electron_masses_by_direction_mₑ": {"along b": 0.54, "at 2° from c": 0.65, "at 2° from the normal to the bc plane": 2.2}, "electron_density_of_states_mass_mₑ": 1.5, "effective_density_of_conduction_states_at_300_K_per_cm3": 4.6e+19, "conduction_bottom_at": "near k = (0.44, 0, 0.17)", "distance_to_the_next_conduction_band_eV": 0.11, "hole_mass_mₑ": 2.0, "hole_masses_by_direction_mₑ": {"at 3° from [101]": 0.9, "at 7° from [10−1]": 4.6, "along b": 4.7}, "hole_density_of_states_mass_mₑ": 5.9, "effective_density_of_valence_states_at_300_K_per_cm3": 3.6e+20, "valence_top_at": "zone-boundary point k = (0.5, 0.5, 0)", "distance_to_the_next_valence_band_eV": 0.01}, "ground_state": {"method": "r²SCAN", "program": "dft", "energy_above_hull_meV_per_atom": 37, "magnetic_order": "none"}, "notes_on_the_results": {"notes": ["HSE06 puts the valence top at Γ, so the holes' masses may differ from these.", "The remaining notes are on the crystal's structure and ground state.", "Another structure of this formula, a measured one (COD 9009503) in space group Pnma, lies 29 meV per atom below the crystal."]}, "run_times": {"this_property": ["r²SCAN single point with band energies, 6 runs (16 atoms, 30 k-points): from 12 s (bands at 53 k-points) to 60 s (bands at 281 k-points) on 16 vCPUs (Intel Xeon), summing to 4.1 min.", "r²SCAN single point with band energies (16 atoms, 30 k-points, bands at 1 k-point): 20 s on 4 vCPUs (Intel Xeon).", "BoltzTraP2, band interpolation and Boltzmann transport (16 atoms, 9 bands, 706 irreducible k-points): 26 s on 4 vCPUs (Intel Xeon).", "Together these used 69 vCPU-minutes."]}}